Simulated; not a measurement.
{"formula": "Al2Se5", "space_group": "C2/m", "property": "infrared spectrum", "method": {"name": "r²SCAN+rVV10, from the harmonic vibrations at Γ and the Born charges, with the response to a field in r²SCAN", "program": "dft", "known_error": "In our tests of r²SCAN on 200 measured infrared and Raman lines of 41 crystals, half of the frequencies were within 1.6% and nine in ten within 7%, soft ones worst, but no intensity was compared with a measurement."}, "notes": ["By symmetry, the optical modes are 6Ag + 3Bg, seen in Raman spectra alone; and 3Au + 6Bu, seen in infrared spectra alone.", "Only a few kinds of bond are examined in naming a mode's motion, so it may also stretch others.", "The lines are at their harmonic, transverse frequencies, and a negative one is imaginary. Stability away from Γ wasn't calculated. Intensities are areas, averaged over directions and for a mole of the formula as it's written. A relative one has the largest as 100, and is null where symmetry forbids the line. Brackets give the direction of the field that is absorbed. Only the main shares of the kinetic energy are given.", "The remaining notes are on the crystal's structure and ground state.", "The gap in r²SCAN+rVV10 is typically 20 to 30% too narrow, by our tests."], "caution": "Some of these results are doubtful; see the notes after them.", "values": {"infrared_active_lines": 9, "strongest_line_cm-1": null, "as_calculated_for_the_unstable_structure": {"strongest_line_cm-1": null, "its_intensity_km_per_mol": null, "total_intensity_km_per_mol": 2902, "highest_polar_longitudinal_frequency_cm-1": 441, "lines": [{"frequency_cm-1": -54, "symmetry": "Au (∥ b)", "relative_intensity": 100, "raman_active": false, "kinetic_energy": "Se 99%"}, {"frequency_cm-1": 59, "symmetry": "Bu (⊥ b)", "relative_intensity": 0, "raman_active": false, "kinetic_energy": "Se 89%"}, {"frequency_cm-1": 70, "symmetry": "Au (∥ b)", "relative_intensity": 13, "raman_active": false, "kinetic_energy": "Se 87%"}, {"frequency_cm-1": 76, "symmetry": "Ag", "relative_intensity": null, "raman_active": true, "kinetic_energy": "Se 85%, Al 15%"}, {"frequency_cm-1": 115, "symmetry": "Bg", "relative_intensity": null, "raman_active": true, "kinetic_energy": "Se 78%, Al 22%"}, {"frequency_cm-1": 131, "symmetry": "Ag", "relative_intensity": null, "raman_active": true, "kinetic_energy": "Se 85%"}, {"frequency_cm-1": 135, "symmetry": "Bu (⊥ b)", "relative_intensity": 2, "raman_active": false, "kinetic_energy": "Se 97%"}, {"frequency_cm-1": 144, "symmetry": "Bg", "relative_intensity": null, "raman_active": true, "kinetic_energy": "Se 100%"}, {"frequency_cm-1": 162, "symmetry": "Ag", "relative_intensity": null, "raman_active": true, "kinetic_energy": "Se 100%"}, {"frequency_cm-1": 178, "symmetry": "Bu (⊥ b)", "relative_intensity": 9, "raman_active": false, "kinetic_energy": "Se 93%"}, {"frequency_cm-1": 195, "symmetry": "Bu (⊥ b)", "relative_intensity": 11, "raman_active": false, "kinetic_energy": "Se 99%"}, {"frequency_cm-1": 204, "symmetry": "Ag", "relative_intensity": null, "raman_active": true, "kinetic_energy": "Se 100%"}, {"frequency_cm-1": 278, "symmetry": "Ag", "relative_intensity": null, "raman_active": true, "kinetic_energy": "Al 82%, Se 18%", "motion": "stretches Al–Se"}, {"frequency_cm-1": 290, "symmetry": "Au (∥ b)", "relative_intensity": 57, "raman_active": false, "kinetic_energy": "Al 74%, Se 26%", "motion": "stretches Al–Se"}, {"frequency_cm-1": 293, "symmetry": "Bg", "relative_intensity": null, "raman_active": true, "kinetic_energy": "Al 78%, Se 22%", "motion": "stretches Al–Se"}, {"frequency_cm-1": 367, "symmetry": "Bu (⊥ b)", "relative_intensity": 12, "raman_active": false, "kinetic_energy": "Al 76%, Se 24%", "motion": "stretches Al–Se"}, {"frequency_cm-1": 402, "symmetry": "Bu (⊥ b)", "relative_intensity": 56, "raman_active": false, "kinetic_energy": "Al 79%, Se 21%", "motion": "stretches Al–Se"}, {"frequency_cm-1": 457, "symmetry": "Ag", "relative_intensity": null, "raman_active": true, "kinetic_energy": "Al 87%", "motion": "stretches Al–Se"}]}}, "structure": {"cell": {"a": 12.763, "b": 3.777, "c": 9.018, "beta": 126.53}, "sites": [["Al", "4i", 0.3734, 0, 0.6049], ["Se", "2a", 0, 0, 0], ["Se", "4i", 0.1794, 0, 0.5996], ["Se", "4i", 0.4168, 0, 0.1169]], "relaxed_in": "r²SCAN+rVV10", "starting_structure": "a calculated one from the Alexandria database"}, "ground_state": {"method": "r²SCAN+rVV10", "program": "dft", "energy_above_hull_meV_per_atom": 36, "magnetic_order": "none"}, "notes_on_the_results": {"notes": ["The mode at 54i cm⁻¹ would give the strongest line if its frequency were real. No line or strength counts as a value, since the structure is unstable.", "The Born charges, as means over directions and each element's atoms, are 2.25 for Al and −0.90 for Se. A line's dipole needn't follow from the mean Born charges, since their principal values run from 1.10 to 3.01 for Al and from −4.37 to 7.96 for Se.", "An imaginary frequency means that in r²SCAN+rVV10 the crystal would distort along that vibration. Moving the atoms along the vibration at 54i cm⁻¹ would lower the space group to C2."]}, "run_times": {"this_property": ["r²SCAN+rVV10 finite-difference Γ-point phonons with their ground state (7 atoms, 108 k-points): 41 s on 16 vCPUs (AMD EPYC).", "r²SCAN DFPT permittivity and Born charges with their ground state (7 atoms, 108 k-points, further k-points of its own for the field's response): 32 s on 16 vCPUs (AMD EPYC).", "Together these used 19 vCPU-minutes."]}}